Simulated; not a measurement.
{"formula": "Ba2MnThSe5", "space_group": "Cmc2_1", "property": "Bader charges", "method": {"name": "r²SCAN+rVV10, with Bader's analysis of the density", "program": "our DFT code", "known_error": "In our tests on over 100 crystals, our DFT code's and VASP's mean charges of an element differed by 0.01 e in the median, and by about 0.3 e at most, in perchlorates, where our DFT code's match a calculation with all the electrons."}, "notes": ["Sites are numbered by element in the order of the structure's list, and are given only where an element's atoms differ by 0.05 e or more.", "A Bader charge is not an oxidation state: in a salt it's usually smaller, and in an alloy it also counts how the atoms share the space.", "Our own script averages the atoms' charges, and gives any maximum of the density on a bond between two like atoms of a non-metal or metalloid to those atoms.", "The values leave out spin–orbit coupling.", "The remaining notes are on the crystal's structure and ground state.", "Without a U, the gap in r²SCAN+rVV10 of a compound with moments on an open d shell can be several times too narrow.", "r²SCAN+rVV10 can choose the wrong magnetic order, or give one to a crystal that really has none."], "structure": {"cell": {"a": 4.38, "b": 18.58, "c": 13.274}, "sites": [["Ba", "4a", 0, 0.1095, 0], ["Ba", "4a", 0, 0.1217, 0.362], ["Mn", "4a", 0, 0.448, 0.2501], ["Th", "4a", 0, 0.2028, 0.6663], ["Se", "4a", 0, 0.0458, 0.6533], ["Se", "4a", 0, 0.2924, 0.021], ["Se", "4a", 0, 0.3113, 0.3152], ["Se", "4a", 0, 0.3551, 0.6793], ["Se", "4a", 0, 0.4968, 0.9175]], "relaxed_in": "r²SCAN+rVV10", "starting_structure": "a calculated one from the Alexandria database"}, "values": {"mean_charges_e": {"Ba": 1.46, "Mn": 1.07, "Th": 2.22, "Se": -1.24}, "charges_of_unlike_sites_e": {"Se1": -1.17, "Se2": -1.24, "Se3": -1.25, "Se4": -1.29, "Se5": -1.25}, "mean_basin_volumes_Å3": {"Ba": 27.2, "Mn": 14.8, "Th": 22.0, "Se": 35.8}}, "ground_state": {"method": "r²SCAN+rVV10", "program": "our DFT code", "energy_above_hull_meV_per_atom": 26, "magnetic_order": "antiferromagnetic"}, "run_times": {"this_property": ["Our DFT code, r²SCAN+rVV10 single point with Bader charges (36 atoms, 40 k-points, spin-polarised): 4.9 min on 16 vCPUs (Intel Xeon)."]}}